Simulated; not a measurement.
{"title": "First ligand exchange, on hydroxylated wurtzite ZnO(0001), with 5.6 bridging OH per nm²: Ta(NMe₂)₅ binds at O–H and loses NMe₂ as HNMe₂", "sort": "first ligand exchange", "process": "Steps of this sort occur in a precursor's half-cycle of atomic layer deposition. These molecules and this surface are one of many combinations that were calculated for comparison, and need not be a working process.", "equation": "O–H* + Ta(NMe₂)₅ → O–Ta(NMe₂)₄* + HNMe₂", "notation": "A star marks what is bound to the surface. NMe₂ is dimethylamido.", "surface": "hydroxylated wurtzite ZnO(0001), with 5.6 bridging OH per nm²", "molecules": ["Ta(NMe₂)₅, pentakis(dimethylamido)tantalum (PDMAT)", "HNMe₂, dimethylamine"], "series": [{"series": "on several surfaces: Ta(NMe₂)₅ binds at X–H and loses NMe₂ as HNMe₂", "what_changes": "the surface", "here": "hydroxylated wurtzite ZnO(0001), with 5.6 bridging OH per nm²"}], "method": {"slab": "The slab was cut from the bulk crystal, with 4 bilayers, of which the lowest 2 are held. It has one OH for every two top Zn, at places that were sought with the learned potential PET-MAD and ranked in r²SCAN+rVV10. Its back has H on half of the O, which fills its bands. The cell has r²SCAN+rVV10's own lattice constants. The slab is undoped, so the field of the crystal's spontaneous polarisation isn't screened by carriers. For this record DFT relaxed all but the 54 held atoms of the slab's 114 (Zn₄₈H₁₂O₅₄), in a periodic cell of 11.17 by 11.17 Å at 120° (1.08 nm²) that is 30 Å high.", "dft": "Plane-wave PAW DFT in our DFT code, with a cutoff of 540 eV (around which the plane waves fade out), the Γ point alone, Gaussian smearing of 0.01 eV and a dipole correction. Each gas is one molecule in a box, at the same cutoff. Structures were converged on r²SCAN+rVV10's own forces, to 0.03 eV/Å unless a doubt says otherwise, by our optimiser, in which a learned potential only chooses the next point. Each energy is then a single point with a search for lower electronic states, magnetic ones included. The values in HSE06-D3(BJ), rev-vdW-DF2 and RPBE are such single points on r²SCAN+rVV10's structures, and not those methods' own minima or saddles. RPBE has no dispersion term, so can put a state that dispersion binds, as it does a large adsorbed molecule, far too high.", "search": "Paths were searched with the potential PET-MAD (PET-MAD-S 1.6, learned from r²SCAN without spin), with D3(BJ) added. From 16 choices of reacting atoms it relaxed 212 poses with the bonds half made, tried to climb from 32 of them to saddles, and drove the bonds from 20 other starts, and found 40 paths, repeats included. The choices were of these sorts: at an OH bonded to three Zn, with that group's own hydrogen; at an OH bonded to three Zn, with the proton of a neighbour, an OH bonded to three Zn; at an O atom bonded to four Zn, with the proton of a neighbour, an OH bonded to three Zn; at an OH bonded to three Zn, with that group's own hydrogen, from a start that also touches an O atom bonded to four Zn; at an OH bonded to three Zn, with that group's own hydrogen, from a start that also touches an OH bonded to three Zn. A second learned potential made 180 further searches for saddles and relaxed 200 poses of the adsorbed gas. 9 of the lowest paths were then tried in DFT. The record gives one that runs downhill from the gas if there is one, and otherwise the lowest, preferring those without side reactions. Each saddle has a negative curvature in DFT, and was followed down on both sides. A lower path, or another reaction altogether, may exist. Any barrier between the gas and the path's start wasn't searched for in DFT.", "zero_point_terms": "They are harmonic, from the vibrations of 17 atoms at and around the reacting bonds, with all the others held. Each is for r²SCAN+rVV10's own states, and needn't suit a method whose value is between others. None is given for a value whose free molecule isn't wholly among those atoms.", "warnings": "The optimiser's points go through the program's interface for dynamics, which can warn of a trajectory's energy whenever the search jumps to an unrelated structure. A real change of electronic state at a given structure shows against its single point, and is then listed as a doubt."}, "known_errors": ["This sort of step missed our check against measurements. Against 4 measured apparent activation energies, of silanes with silica's OH and of water with Al–CH₃, with zero-point terms added, r²SCAN+rVV10 was off by 0.27 eV on average (31% of their mean size), and too low in 2. On the same structures the error was 0.26 eV (30%) in HSE06-D3(BJ), 0.28 eV (33%) in rev-vdW-DF2, 0.48 eV (56%) in RPBE. Of 5 differences over 0.3 eV between those cases, r²SCAN+rVV10 had the right sign in 3, and was off by 0.45 eV (55%) on average. One reference was measured in supercritical CO₂, and one is our slope through two measured rates. No barrier of a metal precursor, or on a nitride, was checked. As a rough test of energies, one molecule's ligand exchanges in r²SCAN+rVV10 released this share of a whole cycle's measured heat, which includes the film's condensation: 72% for Al₂O₃.", "In 97 random steps of this kind, searched with one potential, a second search with twice the tries found a path more than 0.1 eV lower, or one with no barrier, in 16, where barriers averaged 0.9 eV. Three slower ones hadn't ended, and neither search can find a mechanism that wasn't among its routes.", "On our structures, mostly of non-metals, VASP's single points repeated 133 of r²SCAN+rVV10's barriers to 0.008 eV on average (1% of their mean size), and 159 reaction energies to 0.012 eV (1%). A finer k-mesh moved such values by under 0.01 eV on average (under 1%), and by 0.17 eV at most.", "Energies are electronic ones, extrapolated to no smearing, with no zero-point, thermal or entropy terms and no spin–orbit coupling. They hold for this slab and coverage, and the slab's size wasn't varied for this case."], "doubts": ["Some of these results are doubtful; see the notes after them."], "reacting_bonds": {"site_and_mechanism": "at an OH bonded to three Zn, with the proton of a neighbour, an OH bonded to three Zn", "bonds_to_form": ["H109–N117", "Ta115–O106"], "bonds_to_break": ["O103–H109"], "pairs_that_the_search_drew_together": ["H112–O103"], "bonds_free_to_break_or_stay": ["Ta115–N117", "O106–H112"]}, "outcome": "One saddle was found on the path.", "values": [{"quantity": "barrier", "definition": "The energy of the saddle less that of the path's start.", "eV": {"r²SCAN+rVV10": 0.29, "HSE06-D3(BJ)": 0.31, "rev-vdW-DF2": 0.32, "RPBE": 0.41}, "agreement": "The slab's 3 methods with dispersion span 0.03 eV, or 10% of r²SCAN+rVV10's value.", "zero_point_term_to_add_eV": {"r²SCAN+rVV10": -0.04}}, {"quantity": "saddle's energy from the gas", "definition": "The energy of the saddle less that of the reactants apart. It's negative where the saddle lies below the gas's level.", "eV": {"r²SCAN+rVV10": -1.95, "HSE06-D3(BJ)": -1.98, "rev-vdW-DF2": -1.39, "RPBE": 1.36}, "agreement": "The slab's 3 methods with dispersion agree on the sign, and span 0.59 eV, or 30% of r²SCAN+rVV10's value. RPBE, without dispersion, has the opposite sign to r²SCAN+rVV10."}, {"quantity": "reverse barrier", "definition": "The energy of the saddle less that of the path's end.", "eV": {"r²SCAN+rVV10": 0.59, "HSE06-D3(BJ)": 0.58, "rev-vdW-DF2": 0.57, "RPBE": 0.67}, "agreement": "The slab's 3 methods with dispersion span 0.02 eV, or 3% of r²SCAN+rVV10's value.", "zero_point_term_to_add_eV": {"r²SCAN+rVV10": -0.13}}, {"quantity": "largest rise", "definition": "Each method's own largest rise from one state to a later one, between the reactants and the products, among the states that it calculated. In r²SCAN+rVV10 it's from the path's start to the saddle.", "eV": {"r²SCAN+rVV10": 0.29, "HSE06-D3(BJ)": 0.31, "rev-vdW-DF2": 0.32, "RPBE": 1.36}, "agreement": "The slab's 3 methods with dispersion span 0.03 eV, or 10% of r²SCAN+rVV10's value.", "zero_point_term_to_add_eV": {"r²SCAN+rVV10": -0.04}}, {"quantity": "adsorption energy", "definition": "The energy of the path's start less that of the reactants apart. It's negative where the gas binds. The value includes a change of the surface's own, in which Zn102–O106 parted. Places near the reacting sites were searched, and DFT also began from the lowest pose of a separate search over the whole face.", "eV": {"r²SCAN+rVV10": -2.23, "HSE06-D3(BJ)": -2.29, "rev-vdW-DF2": -1.71, "RPBE": 0.94}, "agreement": "The slab's 3 methods with dispersion agree on the sign, and span 0.58 eV, or 26% of r²SCAN+rVV10's value. RPBE, without dispersion, has the opposite sign to r²SCAN+rVV10."}, {"quantity": "reaction energy", "definition": "The energy of the products apart less that of the reactants apart. It's negative where the step releases energy. The surface after was relaxed from this path's end, and may not be in its lowest form.", "eV": {"r²SCAN+rVV10": -2.42, "HSE06-D3(BJ)": -2.52, "rev-vdW-DF2": -1.82, "RPBE": 0.09}, "agreement": "The slab's 3 methods with dispersion agree on the sign, and span 0.70 eV, or 29% of r²SCAN+rVV10's value. RPBE, without dispersion, has the opposite sign to r²SCAN+rVV10."}, {"quantity": "reaction energy to the lowest product found", "definition": "The same equation's energy, to the lowest product of a separate search over sites and conformers, which a learned potential proposed and DFT relaxed. No path to that product was calculated. This case's series take this value. Its route or site, before it relaxed: at an OH bonded to three Zn, with the proton of a neighbour, an OH bonded to three Zn. In it O103 is bonded to Ta115 and Zn97; O106 is bonded to H112, Zn102 and Ta115; Ta115 is bonded to O103, N144, N126, N153, O106 and N135.", "eV": {"r²SCAN+rVV10": -2.59, "HSE06-D3(BJ)": -2.75, "rev-vdW-DF2": -2.18, "RPBE": -0.62}, "agreement": "The slab's 3 methods with dispersion agree on the sign, and span 0.57 eV, or 22% of r²SCAN+rVV10's value. RPBE, without dispersion, has the same sign as r²SCAN+rVV10."}, {"quantity": "reaction energy before anything leaves", "definition": "The energy of the path's end less that of the reactants apart.", "eV": {"r²SCAN+rVV10": -2.54, "HSE06-D3(BJ)": -2.56, "rev-vdW-DF2": -1.96, "RPBE": 0.69}, "agreement": "The slab's 3 methods with dispersion agree on the sign, and span 0.60 eV, or 24% of r²SCAN+rVV10's value. RPBE, without dispersion, has the opposite sign to r²SCAN+rVV10."}, {"quantity": "desorption energy of what leaves", "definition": "The energy of the products apart less that of the path's end. It includes the surface's relaxation afterwards, and no barrier to it was searched for.", "eV": {"r²SCAN+rVV10": 0.12, "HSE06-D3(BJ)": 0.04, "rev-vdW-DF2": 0.14, "RPBE": -0.6}, "agreement": "The slab's 3 methods with dispersion agree on the sign, and span 0.10 eV, or 83% of r²SCAN+rVV10's value. RPBE, without dispersion, has the opposite sign to r²SCAN+rVV10."}], "rate_constants": {"about": "log₁₀ of rates in s⁻¹ over one saddle at one site, by harmonic transition-state theory. Each takes its method's energies, and r²SCAN+rVV10's quantum vibrations of the atoms that the zero-point terms cover, with those under 50 cm⁻¹ raised to that. The spread is that of the methods with dispersion. It isn't the whole error, since tunnelling, other paths, anharmonic motion and the other atoms' entropy are left out. None is given where a barrier is too low for the theory, or from a molecule that the method binds by under 3kT. They haven't been checked against measurements, and aren't rates of growth or etching.", "tables": [{"of": "From the path's start over the saddle. The molecule can desorb instead, so this doesn't rank gases by how readily they react.", "rates": [{"celsius": 100, "log10_per_second": {"r²SCAN+rVV10": 9.0, "HSE06-D3(BJ)": 8.8, "rev-vdW-DF2": 8.6, "RPBE": null}, "spread_in_decades": 0.4}, {"celsius": 200, "log10_per_second": {"r²SCAN+rVV10": 9.8, "HSE06-D3(BJ)": 9.5, "rev-vdW-DF2": 9.4, "RPBE": null}, "spread_in_decades": 0.4}, {"celsius": 300, "log10_per_second": {"r²SCAN+rVV10": 10.2, "HSE06-D3(BJ)": 10.0, "rev-vdW-DF2": 9.9, "RPBE": null}, "spread_in_decades": 0.3}, {"celsius": 400, "log10_per_second": {"r²SCAN+rVV10": 10.5, "HSE06-D3(BJ)": 10.4, "rev-vdW-DF2": 10.3, "RPBE": null}, "spread_in_decades": 0.2}]}, {"of": "Backwards from the path's end over the saddle. The molecule can desorb instead, so this doesn't rank gases by how readily they react.", "rates": [{"celsius": 100, "log10_per_second": {"r²SCAN+rVV10": null, "HSE06-D3(BJ)": null, "rev-vdW-DF2": 6.4, "RPBE": null}}]}]}, "notes": ["Where two minima follow each other on the path, the saddle between them wasn't located. They can differ in conformation or in bonding.", "The first path began above the adsorbed complex, and had its top at -1.36 eV from the reactants apart in r²SCAN+rVV10. So the potential also drove the step's bonds from that complex, and DFT tried the lowest of those paths. This record gives the second path. The first's last energy is -0.37 eV."], "states": {"about": "All of these are r²SCAN+rVV10's, unless a key names another method. An atom's number is its place in the cell, and a bonded neighbour is any atom within about 1.3 times the sum of the covalent radii, which at a saddle can be a mere contact. Energies count from the surface before the step, with any arriving gas far away. An imaginary wavenumber is from DFT's curvature along a direction that the optimiser's model gave, so its size is a lower limit. Stiff vibrations are the harmonic ones above 1300 cm⁻¹, of the atoms around the reacting bonds alone. A slab's gap and edges are those of the whole thin slab at its k-points, surface states and underside included, so they aren't the material's own. Where a molecule has no bound empty level, its LUMO is a state of its box. The dipole is the whole cell's, and is positive where its positive end is on top.", "in_order": [{"state": "the surface before the step", "is": "a minimum", "lengths_Å": {"O103–H109": 0.96, "H112–O103": 3.36, "O106–H112": 0.96}, "stiff_vibrations_per_cm": [3829, 3830], "bonded_neighbours_Å": {"O103": "H109 0.96, Zn97 2.09, Zn92 2.20, Zn95 2.20", "O106": "H112 0.96, Zn102 2.09, Zn92 2.20, Zn94 2.21", "H109": "O103 0.96", "H112": "O106 0.96"}, "bader_charges_e": {"O103": -1.25, "O106": -1.25, "H109": 0.54, "H112": 0.54}, "gap_eV": {"r²SCAN+rVV10": 1.57, "HSE06-D3(BJ)": 2.86}, "band_edges_from_the_vacuum_eV": {"r²SCAN+rVV10": {"highest_filled": -4.23, "lowest_empty": -2.67}, "HSE06-D3(BJ)": {"highest_filled": -4.99, "lowest_empty": -2.13}}, "dipole_e_Å": 0.35}, {"state": "the arriving gas", "is": "a molecule of TaC₁₀H₃₀N₅", "lengths_Å": {"Ta115–N117": 2.03}, "bonded_neighbours_Å": {"Ta115": "N144 1.98, N153 2.03, N117 2.03, N126 2.04, N135 2.04", "N117": "C118 1.44, C116 1.45, Ta115 2.03"}, "bader_charges_e": {"Ta115": 2.64, "N117": -1.22}, "homo_lumo_gap_eV": {"r²SCAN+rVV10": 3.62, "HSE06-D3(BJ)": 4.46}}, {"state": "the path's start", "is": "a minimum", "energy_eV": -2.23, "lengths_Å": {"H109–N117": 3.3, "Ta115–O106": 2.05, "O103–H109": 0.96, "H112–O103": 1.54, "Ta115–N117": 2.02, "O106–H112": 1.03}, "stiff_vibrations_per_cm": [2532, 3819], "bonded_neighbours_Å": {"O103": "H109 0.96, Zn97 1.93", "O106": "H112 1.03, Zn92 2.00, Ta115 2.05", "H109": "O103 0.96", "H112": "O106 1.03", "Ta115": "N117 2.02, N135 2.05, N126 2.08, N153 2.08, N144 2.37, O106 2.05", "N117": "C116 1.45, C118 1.45, Ta115 2.02"}, "bader_charges_e": {"O103": -1.23, "O106": -1.3, "H109": 0.54, "H112": 0.64, "Ta115": 2.76, "N117": -1.18, "sum over the atoms from the gas": -0.02}, "gap_eV": {"r²SCAN+rVV10": 1.04, "HSE06-D3(BJ)": 2.0}, "dipole_e_Å": -0.2, "other_bonds_since_the_reactants": "Zn94–N144, Zn95–O105 and Zn101–O105 formed, and Zn91–O105, Zn92–O103, Zn94–O105, Zn94–O106, Zn95–O103 and Zn102–O106 parted"}, {"state": "intermediate 1", "is": "a minimum", "energy_eV": -2.15, "lengths_Å": {"H109–N117": 2.93, "Ta115–O106": 1.93, "O103–H109": 0.96, "H112–O103": 1.06, "Ta115–N117": 2.03, "O106–H112": 1.45}, "other_bonds_since_the_reactants": "Zn94–N144, Zn95–O105 and Zn101–O105 formed, and Zn91–O105, Zn92–O103, Zn94–O105, Zn94–O106, Zn95–O103, Zn102–O106 and Ta115–N144 parted"}, {"state": "the saddle", "is": "a saddle", "energy_eV": -1.95, "lengths_Å": {"H109–N117": 1.56, "Ta115–O106": 1.88, "O103–H109": 1.07, "H112–O103": 1.0, "Ta115–N117": 2.19, "O106–H112": 1.6}, "angles_deg": {"O103–H109–N117": 159, "Ta115–N117–H109": 102, "N117–Ta115–O106": 88, "H112–O106–Ta115": 108}, "imaginary_wavenumber_per_cm": 243, "stiff_vibrations_per_cm": [1527, 2205, 3079], "bonded_neighbours_Å": {"O103": "H112 1.00, H109 1.07, Zn97 2.02", "O106": "Ta115 1.88, Zn92 1.95", "H109": "O103 1.07", "H112": "O103 1.00", "Ta115": "O106 1.88, N153 2.08, N126 2.09, N135 2.09, N117 2.19, N144 2.38", "N117": "C116 1.46, C118 1.46, Ta115 2.19"}, "bader_charges_e": {"O103": -1.28, "O106": -1.22, "H109": 0.59, "H112": 0.61, "Ta115": 2.79, "N117": -1.2}, "gap_eV": {"r²SCAN+rVV10": 0.8, "HSE06-D3(BJ)": 1.75}, "dipole_e_Å": -0.33, "other_bonds_since_the_reactants": "Zn94–N144, Zn95–O105 and Zn101–O105 formed, and Zn91–O105, Zn92–O103, Zn94–O105, Zn94–O106, Zn95–O103 and Zn102–O106 parted"}, {"state": "the path's end", "is": "a minimum", "energy_eV": -2.54, "lengths_Å": {"H109–N117": 1.03, "Ta115–O106": 1.84, "O103–H109": 1.94, "H112–O103": 0.97, "Ta115–N117": 2.41, "O106–H112": 1.88}, "stiff_vibrations_per_cm": [1327, 1536, 3225, 3620], "bonded_neighbours_Å": {"O103": "H112 0.97, Zn97 1.91", "O106": "Ta115 1.84, Zn92 1.96", "H109": "N117 1.03", "H112": "O103 0.97", "Ta115": "O106 1.84, N153 2.08, N126 2.09, N135 2.10, N144 2.22, N117 2.41", "N117": "H109 1.03, C118 1.47, C116 1.47, Ta115 2.41"}, "bader_charges_e": {"O103": -1.26, "O106": -1.19, "H109": 0.44, "H112": 0.55, "Ta115": 2.76, "N117": -1.11}, "gap_eV": {"r²SCAN+rVV10": 1.21, "HSE06-D3(BJ)": 2.19}, "dipole_e_Å": -0.03, "other_bonds_since_the_reactants": "Zn94–N144, Zn95–O105 and Zn101–O105 formed, and Zn91–O105, Zn92–O103, Zn94–O105, Zn94–O106, Zn95–O103 and Zn102–O106 parted"}, {"state": "the surface after the step", "is": "a minimum", "lengths_Å": {"Ta115–O106": 1.78, "H112–O103": 0.96, "O106–H112": 4.1}, "stiff_vibrations_per_cm": [3823], "bonded_neighbours_Å": {"O103": "H112 0.96, Zn97 2.07, Zn91 2.22, Zn100 2.25", "O106": "Ta115 1.78, Zn92 2.02", "H112": "O103 0.96", "Ta115": "O106 1.78, N135 2.01, N126 2.03, N144 2.12, N153 2.28"}, "bader_charges_e": {"O103": -1.24, "O106": -1.11, "H112": 0.54, "Ta115": 2.68}, "gap_eV": {"r²SCAN+rVV10": 1.67, "HSE06-D3(BJ)": 2.98}, "band_edges_from_the_vacuum_eV": {"r²SCAN+rVV10": {"highest_filled": -3.99, "lowest_empty": -2.32}, "HSE06-D3(BJ)": {"highest_filled": -4.8, "lowest_empty": -1.82}}, "dipole_e_Å": 0.51, "other_bonds_since_the_reactants": "Zn91–O103, Zn94–N144, Zn95–O105, Zn100–O103, Zn101–O105 and Zn102–N153 formed, and Zn91–O105, Zn92–O103, Zn94–O105, Zn94–O106, Zn95–O103 and Zn102–O106 parted"}, {"state": "the leaving gas", "is": "a molecule of C₂H₇N", "lengths_Å": {"H109–N117": 1.01}, "stiff_vibrations_per_cm": [1477, 3516], "bonded_neighbours_Å": {"H109": "N117 1.01", "N117": "H109 1.01, C116 1.45, C118 1.45"}, "bader_charges_e": {"H109": 0.34, "N117": -1.03}, "homo_lumo_gap_eV": {"r²SCAN+rVV10": 5.15, "HSE06-D3(BJ)": 5.61}}]}, "structures": {"about": "Positions in Å of the reacting groups and the atoms that hold them, with the vacuum along +z. The slab is periodic in its plane, so two bonded atoms may be printed a cell apart. The minima and saddles are r²SCAN+rVV10's.", "the path's start": "Zn92 0.83 7.99 15.45; Zn94 0.89 4.82 15.65; Zn97 -1.88 9.61 15.40; O103 -1.49 9.46 17.28; O106 0.14 7.49 17.26; H109 -1.18 10.29 17.65; H112 -0.49 8.29 17.38; Ta115 0.35 6.51 19.05; C116 0.42 9.32 20.34; N117 -0.36 8.14 20.01; C118 -1.75 8.40 20.36; H119 0.22 9.64 21.37; H120 0.14 10.17 19.69; H121 1.48 9.13 20.23; H122 -2.36 7.52 20.19; H123 -2.15 9.22 19.75; H124 -1.83 8.69 21.42; C125 2.80 8.33 18.22; N126 2.29 7.25 19.04; C127 3.35 6.82 19.93; H128 3.56 7.99 17.50; H129 1.99 8.82 17.68; H130 3.30 9.09 18.84; H131 3.73 7.65 20.54; H132 3.01 6.03 20.59; H133 4.23 6.43 19.37; C134 1.18 4.11 21.03; N135 0.69 5.46 20.77; C136 0.50 6.07 22.08; H137 1.39 3.56 20.12; H138 2.11 4.14 21.63; H139 0.45 3.54 21.61; H140 -0.19 5.47 22.69; H141 0.11 7.08 22.00; H142 1.46 6.11 22.63; C143 2.41 4.31 17.90; N144 1.00 4.67 17.70; C145 0.13 3.50 17.91; H146 3.06 5.06 17.44; H147 2.64 3.33 17.45; H148 2.72 4.25 18.95; H149 0.54 2.61 17.40; H150 -0.86 3.71 17.49; H151 -0.03 3.22 18.95; C152 -2.55 6.15 17.86; N153 -1.59 5.77 18.85; C154 -2.23 4.83 19.75; H155 -3.49 6.52 18.29; H156 -2.16 6.97 17.24; H157 -2.84 5.29 17.21; H158 -3.11 5.27 20.23; H159 -1.54 4.50 20.52; H160 -2.59 3.94 19.20", "the saddle": "Zn92 0.85 7.99 15.40; Zn94 0.90 4.84 15.71; Zn97 -1.92 9.62 15.35; O103 -1.70 9.05 17.27; O106 0.19 7.31 17.11; H109 -1.40 8.98 18.29; H112 -1.04 8.33 17.03; Ta115 0.29 6.62 18.85; C116 0.25 9.69 19.65; N117 -0.59 8.50 19.54; C118 -1.58 8.50 20.61; H119 0.96 9.65 20.49; H120 -0.38 10.59 19.81; H121 0.82 9.85 18.74; H122 -2.24 7.64 20.50; H123 -2.19 9.42 20.56; H124 -1.14 8.47 21.61; C125 2.82 8.34 18.13; N126 2.26 7.28 18.94; C127 3.31 6.82 19.83; H128 3.68 8.00 17.53; H129 2.07 8.76 17.45; H130 3.19 9.17 18.75; H131 3.65 7.61 20.52; H132 2.99 5.97 20.41; H133 4.21 6.51 19.26; C134 0.74 4.52 21.28; N135 0.65 5.86 20.76; C136 1.00 6.78 21.83; H137 0.39 3.78 20.56; H138 1.78 4.26 21.55; H139 0.14 4.40 22.20; H140 0.25 6.76 22.63; H141 1.09 7.80 21.47; H142 1.96 6.51 22.30; C143 2.27 4.16 18.10; N144 0.92 4.61 17.75; C145 0.01 3.48 17.93; H146 3.01 4.92 17.84; H147 2.53 3.22 17.58; H148 2.38 3.95 19.18; H149 0.31 2.62 17.31; H150 -1.01 3.76 17.67; H151 -0.02 3.09 18.96; C152 -2.60 5.95 17.87; N153 -1.63 5.82 18.93; C154 -2.24 5.05 20.00; H155 -3.55 6.36 18.23; H156 -2.24 6.65 17.12; H157 -2.85 4.98 17.38; H158 -3.22 5.47 20.27; H159 -1.61 5.06 20.88; H160 -2.43 4.01 19.70", "the path's end": "Zn92 0.84 8.02 15.46; Zn94 0.91 4.80 15.62; Zn97 -1.91 9.62 15.47; O103 -1.50 9.64 17.33; O106 0.37 7.52 17.29; H109 -1.06 8.72 18.98; H112 -0.74 9.04 17.30; Ta115 0.48 6.47 18.80; C116 0.47 9.67 19.84; N117 -0.41 8.49 19.76; C118 -1.26 8.40 20.96; H119 1.24 9.51 20.59; H120 -0.11 10.56 20.11; H121 0.93 9.84 18.87; H122 -1.87 7.51 20.90; H123 -1.91 9.28 21.03; H124 -0.64 8.36 21.85; C125 3.03 8.26 18.25; N126 2.46 7.12 18.95; C127 3.49 6.58 19.81; H128 3.92 7.98 17.67; H129 2.30 8.71 17.58; H130 3.35 9.04 18.96; H131 3.85 7.32 20.54; H132 3.13 5.70 20.35; H133 4.37 6.27 19.23; C134 0.65 4.44 21.24; N135 0.78 5.80 20.76; C136 1.27 6.60 21.86; H137 0.24 3.77 20.49; H138 1.63 4.03 21.54; H139 0.00 4.37 22.13; H140 0.54 6.66 22.68; H141 1.51 7.61 21.53; H142 2.19 6.18 22.30; C143 2.24 4.00 18.06; N144 0.92 4.58 17.73; C145 -0.09 3.52 17.86; H146 3.03 4.71 17.81; H147 2.40 3.06 17.51; H148 2.32 3.76 19.13; H149 0.15 2.67 17.20; H150 -1.07 3.90 17.59; H151 -0.16 3.09 18.87; C152 -2.46 6.36 17.80; N153 -1.54 5.97 18.83; C154 -2.26 5.18 19.81; H155 -3.37 6.84 18.21; H156 -2.00 7.11 17.14; H157 -2.83 5.49 17.22; H158 -3.16 5.71 20.16; H159 -1.65 4.95 20.67; H160 -2.63 4.23 19.37"}, "notes_on_the_results": {"doubts": ["By intermediate 1, Zn94–N144 formed, and Ta115–N144 parted too. The equation doesn't show that, and the energies include it."]}, "run_times": ["search for the step's paths with the learned potential PET-MAD and D3(BJ) (160 atoms): 11,982 s on 16 vCPUs (AMD EPYC).", "first guesses at the step's saddles with the learned potential PET-MAD and D3(BJ) (160 atoms): 1,082 s on 16 vCPUs (AMD EPYC).", "searches for saddles and their ends with a learned potential, and not DFT, 3 runs (160 atoms): 30 to 340 s each on one shared H100.", "turning groups about their bonds, with no energies: 3 s on 4 vCPUs (AMD EPYC).", "relaxations with a learned potential, and not DFT, 2 runs (150 to 160 atoms): 38 to 81 s each on one shared H100.", "checks of the proposed structures with the learned potential PET-MAD and D3(BJ), 2 runs (160 atoms): 65 to 584 s each on 8 vCPUs (AMD EPYC, Intel Xeon).", "r²SCAN+rVV10 relaxation in our DFT code, with the learned potential PET-MAD choosing the steps, 12 runs (114 to 160 atoms): 48 to 715 s each on 16 vCPUs (AMD EPYC, AMD EPYC 9755, Intel Xeon, Intel Xeon Platinum 8124M).", "r²SCAN+rVV10 single point in our DFT code, with a search for lower electronic states, 19 runs (114 to 160 atoms): 77 to 373 s each on 16 vCPUs (AMD EPYC, AMD EPYC 9755, Intel Xeon, Intel Xeon 6975P-C, Intel Xeon Platinum 8124M).", "r²SCAN+rVV10 relaxation of a molecule in our DFT code, with the learned potential PET-MAD choosing the steps (46 atoms): 52 s on 16 vCPUs (AMD EPYC).", "r²SCAN+rVV10 single point of a molecule in our DFT code, with a search for lower electronic states (46 atoms): 48 s on 16 vCPUs (AMD EPYC).", "r²SCAN+rVV10 search for saddles and their ends in our DFT code, with the learned potential PET-MAD choosing the steps, 4 runs (160 atoms): 201 to 5,561 s each on 16 vCPUs (AMD EPYC 9755, Intel Xeon, Intel Xeon Platinum 8124M).", "search for the lowest product with the learned potential PET-MAD and D3(BJ) (160 atoms): 886 s on 16 vCPUs (Intel Xeon).", "relaxations with the learned potential PET-MAD and D3(BJ) (150 atoms): 78 s on 16 vCPUs (Intel Xeon).", "r²SCAN+rVV10 relaxation of a molecule in our DFT code, with the learned potential PET-MAD choosing the steps, 4 runs (10 atoms): 24 to 36 s each on 8 vCPUs (AMD EPYC, AMD EPYC 9755).", "r²SCAN+rVV10 single point of a molecule in our DFT code, with a search for lower electronic states, 4 runs (10 atoms): 23 to 40 s each on 8 vCPUs (AMD EPYC, AMD EPYC 9755).", "rev-vdW-DF2 single point in our DFT code, with a search for lower electronic states, 2 runs (114 to 150 atoms): 60 to 87 s each on 16 vCPUs (AMD EPYC, Intel Xeon).", "RPBE single point in our DFT code, with a search for lower electronic states, 2 runs (114 to 150 atoms): 37 to 80 s each on 16 vCPUs (AMD EPYC, Intel Xeon).", "HSE06-D3(BJ) single point in our DFT code, with a search for lower electronic states (150 atoms): 21 s on one H100.", "rev-vdW-DF2 single point of a molecule in our DFT code, with a search for lower electronic states (46 atoms): 31 s on 16 vCPUs (AMD EPYC).", "RPBE single point of a molecule in our DFT code, with a search for lower electronic states (46 atoms): 21 s on 16 vCPUs (AMD EPYC).", "HSE06-D3(BJ) single point of a molecule in our DFT code, with a search for lower electronic states (46 atoms): 11 s on one H200.", "rev-vdW-DF2 single point of a molecule in our DFT code, with a search for lower electronic states, 2 runs (10 atoms): 12 to 16 s each on 8 vCPUs (AMD EPYC).", "RPBE single point of a molecule in our DFT code, with a search for lower electronic states, 2 runs (10 atoms): 9 s each on 8 vCPUs (AMD EPYC).", "HSE06-D3(BJ) single point of a molecule in our DFT code, with a search for lower electronic states, 2 runs (10 atoms): 18 to 19 s each on 8 vCPUs (AMD EPYC).", "HSE06-D3(BJ) single point in our DFT code, with a search for lower electronic states (114 atoms): 17 s on one H200.", "rev-vdW-DF2 single points on 5 structures in our DFT code, with a search for lower electronic states (160 atoms): 476 s on 16 vCPUs (AMD EPYC 9755).", "RPBE single points on 5 structures in our DFT code, with a search for lower electronic states (160 atoms): 457 s on 16 vCPUs (AMD EPYC 9755).", "HSE06-D3(BJ) single points on 5 structures in our DFT code, with a search for lower electronic states (160 atoms): 74 s on one H100.", "r²SCAN+rVV10 force constants by finite differences in our DFT code, 12 runs (46 to 160 atoms): 415 to 2,916 s each on 16 vCPUs (AMD EPYC, AMD EPYC 9755, Intel Xeon, Intel Xeon Platinum 8488C).", "r²SCAN+rVV10 force constants by finite differences in our DFT code, 2 runs (10 atoms): 69 to 112 s each on 8 vCPUs (AMD EPYC, Intel Xeon).", "search for paths from the adsorbed complex with the learned potential PET-MAD and D3(BJ) (160 atoms): 6,386 s on 8 vCPUs (AMD EPYC 9755).", "r²SCAN+rVV10 search for a saddle in our DFT code, with the learned potential PET-MAD choosing the steps (160 atoms): 250 s on 16 vCPUs (AMD EPYC 9755).", "rev-vdW-DF2 single points on 4 structures in our DFT code, with a search for lower electronic states (160 atoms): 451 s on 16 vCPUs (AMD EPYC 9755).", "RPBE single points on 4 structures in our DFT code, with a search for lower electronic states (160 atoms): 417 s on 16 vCPUs (Intel Xeon Platinum 8124M).", "HSE06-D3(BJ) single points on 4 structures in our DFT code, with a search for lower electronic states (160 atoms): 62 s on one H100."]}